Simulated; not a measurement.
{"formula": "Ca3Al2Si3O12", "space_group": "Ia-3d", "property": "the electronic and static permittivities, Born charges and optical vibrations at Γ", "method": {"name": "the dielectric response, starting from the crystal as relaxed in r²SCAN+rVV10", "program": "our DFT code", "run_in": "r²SCAN+rVV10", "as_run": ["Our DFT code calculated the response to a field by perturbation theory in r²SCAN, and the vibrations at Γ from displacements in r²SCAN+rVV10, for the relaxed crystal."], "by_quantity": ["birefringence: r²SCAN, of the electrons alone, at long wavelengths; in size", "electronic permittivity: r²SCAN", "refractive index: r²SCAN, of the electrons alone, at long wavelengths"], "in_general": "Perturbation theory gives the electronic permittivity and, except in most magnets, the Born charges. Where it can't take the ground state's functional, another stands in. Harmonic vibrations give the ions' part. Against measurements, r²SCAN's electronic permittivity was typically 5% off (HSE06's 2%), at worst 31% high or 66% low, and the top frequency 3%. Across 120 crystals, r²SCAN's static permittivity was typically 4% off below 20, and 21% above. Our DFT code gives the electrons' response and force constants. A repeat uses VASP. Our own scripts take slopes where runs give only forces or Berry phases, impose symmetry and sum rules, find the modes, and apply Gonze and Lee's formulas."}, "notes": ["Our DFT code calculated the response to a field by perturbation theory in r²SCAN, and the vibrations at Γ from displacements in r²SCAN+rVV10, for the relaxed crystal."], "values": {"electronic_permittivity": "3.06 (in r²SCAN)", "static_permittivity": 8.5, "refractive_index": "1.748 (in r²SCAN)", "birefringence": "0 (in r²SCAN)", "lowest_optical_vibration_at_Γ_in_cm⁻¹": 156, "highest_vibration_at_Γ_without_the_longitudinal_shift_in_cm⁻¹": 1012, "highest_vibration_at_Γ_with_the_longitudinal_shift_in_cm⁻¹": 1012}, "structure": {"cell": {"a": 11.816}, "sites": [["Ca", "24c", 0.125, 0, 0.25], ["Al", "16a", 0, 0, 0], ["Si", "24d", 0.375, 0, 0.25], ["O", "96h", 0.0382, 0.0455, 0.6511]], "relaxed_in": "r²SCAN+rVV10", "starting_structure": "a measured one from the Crystallography Open Database"}, "notes_on_the_results": {"notes": ["Electronic permittivity ε∞, with the ions held: 3.06. Well below the gap and above the vibrations, the mean gives a refractive index of 1.748.", "Born charges in e, as means over directions: Ca +2.39 (principal values +2.10, +2.42 and +2.65), Al +3.18, Si +3.17, O −1.92 (principal values −2.46, −1.70 and −1.60).", "Static permittivity, with the ions free and the cell held: 8.45. Of the 5.40 that the ions add to the mean, 1.77 comes from the vibration at 443 cm⁻¹ (kinetic energy 46% Al, 34% O and 18% Ca), 1.25 from that at 395 cm⁻¹ (51% O and 39% Al) and 0.47 from that at 186 cm⁻¹ (42% O, 26% Ca, 17% Si and 16% Al). The lowest vibration that adds 0.1 or more is at 156 cm⁻¹ (72% Ca, 17% O and 11% Al), and adds 0.16. The polar vibrations' mean frequency, weighted by what each adds and taken over inverse squares, is 322 cm⁻¹.", "Optical vibrations at Γ, without the longitudinal shift, run from 156 to 1012 cm⁻¹, and number 237. The lowest one's kinetic energy is 72% Ca, 17% O and 11% Al, and the highest one's 60% O and 39% Si. With the field that a long polar wave brings, the polar vibrations reach 1006 cm⁻¹ at most, so the highest frequency is still the 1012 of one that isn't polar."]}, "run_times": {"this_calculation": ["Our DFT code, r²SCAN+rVV10 finite-difference Γ-point phonons with their ground state (80 atoms, 3×3×3 k-mesh): 6.2 min on 16 vCPUs (AMD EPYC).", "Our DFT code, r²SCAN DFPT permittivity and Born charges with their ground state (80 atoms, 3×3×3 k-mesh, 3×3×3 k-mesh for the density and further k-points of its own for the field's response): 86 s on 16 vCPUs (AMD EPYC).", "Together these used 2.0 vCPU-hours."]}}